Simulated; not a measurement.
{"formula": "TaNbSe3", "space_group": "P2_1/m", "property": "Bader charges", "method": {"name": "r²SCAN, with Bader's analysis of the density", "program": "our DFT code", "known_error": "In our tests on over 100 crystals, our DFT code's and VASP's mean charges of an element differed by 0.01 e in the median, and by about 0.3 e at most, in perchlorates, where our DFT code's match a calculation with all the electrons."}, "notes": ["Sites are numbered by element in the order of the structure's list, and are given only where an element's atoms differ by 0.05 e or more.", "A Bader charge is not an oxidation state: in a salt it's usually smaller, and in an alloy it also counts how the atoms share the space.", "Our own script averages the atoms' charges, and gives any maximum of the density on a bond between two like atoms of a non-metal or metalloid to those atoms.", "Electrons between the atoms, as in an electride, count as an atom's unless the density has a maximum there.", "The values leave out spin–orbit coupling."], "structure": {"cell": {"a": 6.621, "b": 3.456, "c": 9.282, "beta": 104.37}, "sites": [["Ta", "2e", 0.1148, 0.25, 0.1347], ["Nb", "2e", 0.3257, 0.25, 0.5028], ["Se", "2e", 0.5225, 0.25, 0.2957], ["Se", "2e", 0.7311, 0.25, 0.0119], ["Se", "2e", 0.9653, 0.25, 0.6609]], "relaxed_in": "r²SCAN", "starting_structure": "a calculated one, made by putting other elements into a structure from the Materials Project or the Crystallography Open Database and relaxing it with the learned potential PET-OMat"}, "values": {"mean_charges_e": {"Ta": 1.51, "Nb": 1.24, "Se": -0.92}, "charges_of_unlike_sites_e": {"Se1": -0.88, "Se2": -0.85, "Se3": -1.03}, "mean_basin_volumes_Å3": {"Ta": 14.2, "Nb": 14.8, "Se": 24.6}}, "ground_state": {"method": "r²SCAN", "program": "our DFT code", "energy_above_hull_meV_per_atom": 24, "magnetic_order": "none"}, "run_times": {"this_property": ["Our DFT code, r²SCAN single point with Bader charges (10 atoms, 440 k-points): 18 s on 16 vCPUs (AMD EPYC)."]}}